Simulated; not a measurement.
{"formula": "Ag3PbBr2F6", "space_group": "C2/m", "property": "magnetic ground state among collinear orders", "method": {"name": "r²SCAN", "program": "dft", "known_error": "On oxides and halides that come out as metals without a U in our tests, it told rightly whether a magnet has a net moment or is an antiferromagnet in 25 of 44, and gave moments to 32 of 38 that have no magnetic order. Its competing phases and elements may have used any of our builds. Put on one zero, their energies agreed within 0.13 meV per atom in nine of ten, but about one magnetic run in fifty ended in another state."}, "notes": ["The moments are spins alone, and a site's is that within a sphere whose radius is about 0.4 of its atom's shortest bond.", "A label such as Ag1 counts that element's sites, in the structure's order.", "The values with spin–orbit coupling rest on a further run, with no atom moved and the spins started along c. All the others leave it out.", "Without a U, r²SCAN can turn an insulating oxide or halide with moments into a metal.", "r²SCAN can give a metal moments that are too large, or that the real one lacks, and can choose the wrong order."], "caution": "Some of these results are doubtful; see the notes after them.", "values": {"magnetic_order": "ferromagnetic", "kind_of_order_is_decided_in_this_method": true, "net_moment_μB_per_formula_unit": 0.83, "magnetisation_T": 0.044, "site_moments_μB": {"Ag1": 0.22, "Ag2": 0.11, "Br": 0.11}, "spin_polarisation_at_fermi_level_percent": -52, "with_spin_orbit": {"sizes_of_spin_moments_μB": {"Ag": {"from": 0.1, "to": 0.21}}, "net_spin_moment_μB_per_formula_unit": 0.78}, "without_it_on_the_same_k_points": {"sizes_of_spin_moments_μB": {"Ag": {"from": 0.1, "to": 0.21}}, "net_spin_moment_μB_per_formula_unit": 0.81}, "list_of_orders": [{"order": "parallel spins", "energy_meV_per_magnetic_atom": 0}, {"order": "spins opposed in all of the Ag1–Ag1 pairs at 4.95 Å, none at 6.76 Å and all at 7.45 Å", "energy_meV_per_magnetic_atom": 0.6}, {"order": "spins opposed in none of the Ag1–Ag1 pairs at 4.95 Å, all at 6.76 Å and half at 7.45 Å", "energy_meV_per_magnetic_atom": 7.9}, {"order": "spins opposed in all of the Ag1–Ag1 pairs at 4.95 Å, none at 6.76 Å and none at 7.45 Å", "energy_meV_per_magnetic_atom": 8.4}]}, "structure": {"cell": {"a": 13.27, "b": 6.758, "c": 4.954, "beta": 92.18}, "sites": [["Ag", "2a", 0, 0, 0], ["Ag", "4f", 0.25, 0.25, 0.5], ["Pb", "2d", 0, 0.5, 0.5], ["Br", "4i", 0.1856, 0, 0.8487], ["F", "4i", 0.3612, 0, 0.2893], ["F", "8j", 0.063, 0.2745, 0.2691]], "relaxed_in": "r²SCAN", "starting_structure": "a calculated one from the Alexandria database"}, "ground_state": {"method": "r²SCAN", "program": "dft", "energy_above_hull_meV_per_atom": 24}, "notes_on_the_results": {"notes": ["By their coarse meshes of k-points, the list's energies can be several meV off.", "The polarisation is averaged over about 0.1 eV, and is negative since it favours the minority spin.", "This is the lowest state found from 11 collinear starts. The list's distances and energies, per magnetic atom, are from rougher runs with fewer k-points, on the structure relaxed from parallel spins. With the full k-points, and relaxed only where that promised a gain, the best other state lies 4.0 meV per magnetic atom higher. The list leaves out further states, from +9.1 up. The atoms that count as magnetic here are 1/3 of the Ag.", "The ground state's Fermi level lies about 0.5 eV below a gap of about 0.7 eV, with 1 hole between them for every 12 atoms. It isn't a half-metal: the majority spin has a gap of 1.05 eV, but the Fermi level lies 0.18 eV below it."]}}